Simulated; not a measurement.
{"formula": "LaMg4Pd2", "space_group": "P4_2/mnm", "property": "plasma frequency and Fermi velocity", "method": {"name": "r²SCAN", "program": "The DFT code and BoltzTraP2 26.3.1", "known_error": "In our tests on 28 metals, its plasma frequencies missed the measured ones by 13% in the median and were mostly too high, most of all in the magnets Fe and FeSn, at 1.7 and 2.6 times the measured."}, "notes": ["BoltzTraP2 interpolated the bands from 1179 irreducible k-points. The sums over the Fermi surface are at 300 K, without spin–orbit coupling. The plasma frequency is Drude's, unscreened. All electrons are taken to have one mean free path λ, which isn't calculated. Correlations that make electrons heavier are left out."], "structure": {"cell": {"a": 8.128, "c": 4.525}, "sites": [["La", "2a", 0, 0, 0], ["Mg", "8i", 0.1628, 0.5852, 0], ["Pd", "4f", 0.2628, 0.2628, 0]], "relaxed_in": "r²SCAN", "starting_structure": "a calculated one from the Alexandria database"}, "values": {"plasma_frequency_eV": 4.01, "rms_fermi_velocity_1e5_m_per_s": 4.95, "resistivity_times_mean_free_path_1e-16_ohm_m2": 16.4, "lowest_plasma_frequency_eV": 3.52, "highest_plasma_frequency_eV": 4.84, "resistivity_times_mean_free_path_along_best_axis_1e-16_ohm_m2": 11.7, "resistivity_times_mean_free_path_along_worst_axis_1e-16_ohm_m2": 20.6}, "ground_state": {"method": "r²SCAN", "program": "dft", "energy_above_hull_meV_per_atom": 7, "magnetic_order": "none"}, "notes_on_the_results": {"notes": ["The plasma frequency is 3.52 eV in the ab plane and 4.84 along c, with a root mean square of 4.01. On their own k-mesh, these sums have 0.54 states per eV and atom at the Fermi level.", "The resistivity times λ is 20.6 × 10⁻¹⁶ Ω m² in the ab plane and 11.7 along c, with a harmonic mean of 16.4."]}, "run_times": {"this_property": ["r²SCAN single point with band energies, 9 runs (14 atoms, 160 k-points): from 10 s (bands at 36 k-points) to 37 s (bands at 1,179 k-points) on 16 vCPUs (AMD EPYC), summing to 3.0 min.", "BoltzTraP2, band interpolation and Boltzmann transport, 5 runs (14 atoms, 8 bands): from 4 s (36 irreducible k-points) to 17 s (1,179 irreducible k-points) on 4 vCPUs (AMD EPYC), summing to 39 s.", "Together these used 50 vCPU-minutes."]}}